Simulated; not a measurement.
{"what": "The least recoil energy that knocks SiH₃ off a surface, as in sputtering and in the ion step of plasma atomic layer etching", "surface": "Si(110), with one H on each top Si atom, then modified (added H: 4 in the cell, or 3.2 per nm²)", "kick": "It's given to the group SiH₃, led by its Si, along the outward normal. All its atoms get the same velocity, whereas a real collision usually hits one. Of a recoil of the Si alone, only 90% would be the motion of the group as a whole, so its threshold could be quite different.", "series": "Other records change the material, its ending, the modifier, its coverage, the kicked atoms or the angle.", "method": "Born–Oppenheimer molecular dynamics in plane-wave PAW DFT, with r²SCAN in VASP, a cutoff of 400 eV and no dipole correction. It has a shifted 2×2 mesh, Gaussian smearing of 0.08 eV, whose free energy it follows, and the PAW files H and Si.", "search": "The kicked atoms are given one common velocity, and the rest start still, at 0 K. Velocity Verlet moves them on VASP's forces, with no thermostat and a time step that keeps each move under about 0.1 Å. As bonds stretch, the electrons are solved again from spin-polarised starts, and a lower state is taken. A trial near the threshold then goes back to about where that state became the lower. The energy that it still gains is added to the outward motion of the kicked atoms and their ligands. A trial ends once the leading atom has turned back, or has come clear, with whatever it carries, by 2.5 Å more than the covalent radii's sum and at least 4 Å, or by 0.8 Å less once it's over the whole slab and pulled by under 0.2 eV/Å. One that does neither in 1.6 ps or 700 steps, or that nears the slab's next image, counts as not leaving. One that is clear counts as leaving if it has energy to spare. That is its kinetic energy along the normal, less the binding that remains and the numerical drift of the total energy, of which a hot molecule, or one with atoms that weren't kicked, is charged only its rise's share. The binding comes from the slab and the fragment calculated apart, each neutral and as it stands. Kicks are tried until one that takes it off and one that doesn't lie within 6%. That assumes that a stronger kick never does less, which can fail where the atom runs into others or can take them with it. Where that seemed likely, a weaker kick was tried too.", "limits": "This is one site and one direction, and counts only the first flight. What leaves is taken to be neutral, and the electrons stay in their lowest state that was found. Their total spin is free to change, which a real flight may be too quick for, and would then cost more. There are no vibrations, which would spread the threshold, and no spin–orbit coupling, which would lower it for a heavy open-shell atom. It isn't the ion energy at which sputtering begins, since an ion passes on only part of its energy, and that has to be turned outwards.", "check_against_measurements": "Three thresholds in r²SCAN were checked against electron-beam damage. A threshold's largest part is the energy to free an atom, which was checked by 24 elements' cohesive energies, without zero-point or spin–orbit terms. In r²SCAN those are a mean of 0.36 eV (6%) off, and the differences between elements 0.51 eV (25%), of which 94% have the right sign. The three thresholds meet the marks that were set beforehand, but those differences miss theirs, of 20%, so a comparison between elemental solids is rough. Si's own cohesive energy is 4.67 eV, 0.2% over its sublimation enthalpy at 298 K (CODATA, 1989). Its bonds to other elements weren't checked.", "slab": "H₂₈Si₆₀, over 125 Å². The slab was cut from the bulk crystal, with 5 atomic layers and an H-capped back. The lowest layer and its H are held. The modified layer is the lowest, in r²SCAN+rVV10 in our DFT code, of those that learned potentials proposed after 4,246 trial structures. A plasma leaves a layer that is less ordered, and often thicker. Its lattice is r²SCAN+rVV10's, from our DFT code. Its free atoms were relaxed in r²SCAN in VASP, to a largest force of 0.02 eV/Å.", "threshold_in_r²SCAN": {"eV": 3.99, "between_eV": [3.886, 4.1], "found": "where the spare energy vanishes, by interpolation", "the_Si_leaves_just_above_it_as": "SiH₃", "ratio_to_the_frozen_removal_energy": 1.38}, "the_kicked_atoms": {"about": "In r²SCAN, before the kick. Bonds are judged by distance, up to 1.25 times the covalent radii's sum, but none is counted between a compound's cations, and only one for an H on a non-metal. Bader's charges scatter by about 0.1 e between like atoms, and divide a bond between the host's own atoms unreliably.", "kicked_mass_Da": 31.1, "depth_of_the_Si_under_the_highest_atom_Å": 0.91, "bonds_to_the_rest_Å": {"Si–Si": [2.35]}, "bonds_within_the_group_Å": {"Si–H": [1.48, 1.49, 1.49]}, "Bader_charges_e": {"the_kicked_Si": 1.93, "the_whole_group": 0.06, "mean_of_the_atoms_that_hold_it": {"Si": 0.0}}, "the_slab's_gap_on_these_k_points_eV": 2.14}, "frozen_removal_energy": {"about": "The energy to take the kicked atoms far away with every atom frozen, theirs and the slab's, as single points on the r²SCAN structure. The slab and the free atoms are each neutral, and each the lowest that a few starting spins led to. The other methods start from r²SCAN's electronic states, and only rVV10 has long-range dispersion. Nothing relaxes, so it's more than a desorption energy.", "eV": {"r²SCAN": 2.88, "r²SCAN+rVV10": 3.04, "PBEsol": 3.04, "RPBE": 2.55, "HSE06": 2.9}, "the_methods": "agree that it costs energy", "spread_eV": 0.49, "spread_%_of_r²SCAN's": 17.0, "moments_in_r²SCAN_μB": {"free SiH₃": 1, "the slab that is left": 1.0}}, "trials_in_r²SCAN": [{"kick_eV": 3.886, "outcome": "SiH₃ comes clear, but would fall back", "after_fs": 136, "steps_calculated": 71, "highest_rise_of_the_group's_centre_Å": 2.74, "kinetic_energy_along_the_normal_eV": 0.02, "binding_that_remains_eV": 0.11, "spare_eV": -0.13, "gained_by_changes_of_spin_state_eV": 0.04, "drift_of_the_total_energy_%_of_the_kick": 1.0}, {"kick_eV": 4.1, "outcome": "SiH₃ leaves", "after_fs": 108, "steps_calculated": 59, "highest_rise_of_the_group's_centre_Å": 2.93, "kinetic_energy_along_the_normal_eV": 0.3, "binding_that_remains_eV": 0.11, "spare_eV": 0.15, "gained_by_changes_of_spin_state_eV": 0.03, "drift_of_the_total_energy_%_of_the_kick": 1.1}, {"kick_eV": 4.338, "outcome": "SiH₃ leaves", "after_fs": 93, "steps_calculated": 51, "highest_rise_of_the_group's_centre_Å": 2.95, "kinetic_energy_along_the_normal_eV": 0.63, "binding_that_remains_eV": 0.11, "spare_eV": 0.47, "gained_by_changes_of_spin_state_eV": 0.04, "drift_of_the_total_energy_%_of_the_kick": 1.0}], "the_slowest_flight_that_left": {"about": "In r²SCAN, after the kick of 4.1 eV. The rise, the kinetic energy and the pull are along the normal, for the centre of mass of the kicked atoms with any ligands that hung on them, less any that have broken away. Their moment is that within the PAW spheres, which hold only part of it.", "columns": ["fs", "rise_Å", "kinetic_energy_eV", "the_cell's_potential_energy_eV", "pull_back_eV_per_Å", "moment_μB"], "rows": [[11.77, 0.57, 3.38, 0.68, 1.9, 0.0], [22.05, 1.01, 2.53, 1.38, 1.92, 0.0], [37.46, 1.56, 1.56, 2.18, 1.64, 0.0], [55.54, 2.04, 0.83, 2.9, 1.38, 0.0], [79.74, 2.51, 0.45, 3.33, 0.58, 0.25]], "hardest_pull_eV_per_Å": 1.97, "at_a_rise_of_Å": 0.73, "as_SiH₃_comes_clear": {"angle_from_the_normal_deg": 35, "kinetic_energy_of_its_sideways_motion_eV": 0.15, "kinetic_energy_of_its_rotation_and_vibration_eV": 0.0, "kinetic_energy_of_the_slab_eV": 0.34, "largest_move_of_an_atom_of_the_slab_Å": 0.44}}, "tests_of_the_method": {"The frozen removal energy in r²SCAN on a Γ-centred 3×3 mesh": {"eV": 2.88, "difference_eV": 0.0, "difference_%": 0.0}}, "structure": {"about": "In Å, with atoms counted from 0.", "cell": [[11.531, 0.0, 0.0], [0.0, 10.872, 0.0], [0.0, 0.0, 25.8]], "symbols": ["Si", "Si", "Si", "Si", "Si", "Si", "Si", "Si", "Si", "Si", "Si", "Si", "H", "H", "H", "H", "H", "H", "H", "H", "H", "H", "H", "H", "Si", "Si", "Si", "Si", "Si", "Si", "Si", "Si", "Si", "Si", "Si", "Si", "Si", "Si", "Si", "Si", "Si", "Si", "Si", "Si", "Si", "Si", "Si", "Si", "Si", "Si", "Si", "Si", "Si", "Si", "Si", "Si", "Si", "Si", "Si", "Si", "Si", "Si", "Si", "Si", "Si", "Si", "Si", "Si", "Si", "Si", "Si", "Si", "H", "H", "H", "H", "H", "H", "H", "H", "H", "H", "H", "H", "H", "H", "H", "H"], "positions": [[9.609, 4.077, 3.214], [9.609, 9.513, 3.214], [1.922, 4.077, 3.214], [1.922, 9.513, 3.214], [5.766, 4.077, 3.214], [5.766, 9.513, 3.214], [7.687, 0.0, 3.214], [7.687, 5.436, 3.214], [0.0, 0.0, 3.214], [0.0, 5.436, 3.214], [3.844, 0.0, 3.214], [3.844, 5.436, 3.214], [9.609, 3.203, 2.0], [9.609, 8.639, 2.0], [1.922, 3.203, 2.0], [1.922, 8.639, 2.0], [5.766, 3.203, 2.0], [5.766, 8.639, 2.0], [7.687, 0.874, 2.0], [7.687, 6.31, 2.0], [0.0, 0.874, 2.0], [0.0, 6.31, 2.0], [3.844, 0.874, 2.0], [3.844, 6.31, 2.0], [-0.001, 6.792, 5.136], [-0.002, 1.359, 5.127], [3.844, 6.795, 5.126], [3.844, 1.363, 5.124], [7.687, 6.792, 5.136], [7.688, 1.358, 5.131], [9.609, 2.719, 5.127], [9.609, 8.15, 5.126], [1.92, 2.718, 5.127], [1.922, 8.151, 5.127], [5.768, 2.719, 5.127], [5.766, 8.153, 5.128], [1.927, 9.516, 7.041], [1.922, 4.08, 7.044], [5.76, 9.515, 7.045], [5.767, 4.082, 7.043], [9.608, 9.501, 7.048], [9.609, 4.079, 7.047], [0.002, 5.434, 7.064], [0.0, -0.011, 7.038], [3.844, 5.44, 7.047], [3.844, 0.007, 7.041], [7.687, 5.437, 7.065], [7.687, -0.009, 7.048], [3.844, 1.377, 8.952], [3.841, 6.804, 8.965], [7.682, 1.345, 8.972], [7.684, 6.798, 8.989], [0.005, 1.339, 8.956], [0.007, 6.794, 8.987], [1.923, 8.169, 8.966], [1.911, 2.716, 8.955], [5.763, 8.165, 8.969], [5.775, 2.719, 8.955], [9.614, 8.143, 8.972], [9.612, 2.677, 8.929], [5.737, 4.075, 10.864], [5.759, 9.545, 10.879], [7.862, 1.218, 12.902], [9.608, 9.514, 10.869], [1.934, 4.062, 10.873], [1.938, 9.545, 10.877], [3.848, 10.899, 10.864], [3.833, 5.409, 10.852], [7.694, 10.869, 10.9], [7.451, 5.64, 11.024], [-0.002, 10.861, 10.878], [0.232, 5.64, 11.026], [5.696, 3.213, 12.082], [-1.017, 5.044, 11.539], [1.962, 3.199, 12.091], [8.441, 2.566, 12.668], [9.599, 8.649, 12.088], [8.694, 5.025, 11.528], [-0.021, 11.752, 12.077], [0.674, 6.651, 12.027], [9.621, 3.517, 10.159], [7.023, 6.649, 12.032], [1.975, 8.695, 12.103], [3.847, 11.772, 12.076], [8.766, 0.471, 13.815], [5.721, 8.703, 12.11], [3.837, 6.263, 12.078], [6.542, 1.365, 13.564]], "held_atoms": [0, 1, 2, 3, 4, 5, 6, 7, 8, 9, 10, 11, 12, 13, 14, 15, 16, 17, 18, 19, 20, 21, 22, 23], "kicked_atoms": [62, 75, 84, 87], "direction_of_the_kick": [0, 0, 1], "moves_of_over_0.2_Å_by_the_end_of_the_trial_at_4.1_eV": {"Si 47": [0.01, 0.07, 0.24], "Si 50": [0.02, -0.04, 0.4], "Si 61": [0.04, 0.08, 0.2], "Si 62": [-0.13, -0.69, 2.93], "Si 63": [-0.02, 0.08, 0.23], "Si 68": [0.0, 0.07, 0.44], "H 75": [-0.14, -0.7, 3.45], "H 84": [-0.19, -1.03, 2.57], "H 87": [-0.2, -0.97, 2.77]}}, "run_times": ["r²SCAN relaxation in VASP (88 atoms): 464 s on 32 vCPUs (AMD EPYC).", "single point in VASP (r²SCAN), 7 runs (84 to 88 atoms): 53 to 448 s each on 32 vCPUs (AMD EPYC, Intel Xeon).", "single points of a free atom or molecule in VASP, in several spin states (r²SCAN), 4 runs (4 atoms): 53 to 178 s each on 16 vCPUs (AMD EPYC, Intel Xeon).", "a leg of a r²SCAN trajectory in VASP, 3 runs (88 atoms): 2,264 to 2,897 s each on 32 vCPUs (AMD EPYC, Intel Xeon).", "single points in VASP (r²SCAN, r²SCAN+rVV10, PBEsol, RPBE), 2 runs (84 to 88 atoms): 105 to 372 s each on 32 vCPUs (AMD EPYC).", "single points of a free atom or molecule in VASP, in several spin states (r²SCAN, r²SCAN+rVV10, PBEsol, RPBE) (4 atoms): 98 s on 16 vCPUs (Intel Xeon).", "r²SCAN single point in VASP, with Bader's charges by critic2 (88 atoms): 122 s on 32 vCPUs (AMD EPYC).", "single points in VASP (r²SCAN, HSE06), 2 runs (84 to 88 atoms): 805 to 1,947 s each on 32 vCPUs (AMD EPYC, Intel Xeon).", "single points of a free atom or molecule in VASP, in several spin states (r²SCAN, HSE06) (4 atoms): 109 s on 16 vCPUs (AMD EPYC)."]}